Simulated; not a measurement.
{"formula": "NaMg4As3", "space_group": "R-3m", "property": "orbital make-up of the electronic states", "method": {"name": "r²SCAN, with Löwdin's projections of the states", "program": "our DFT code", "known_error": "In our tests on 61 crystals, our DFT code and VASP agreed within 0.05 eV on a centre and 1 point on a share nine times in ten, but another choice of orbitals often changes a share by 10 to 60% of itself, and typically moves a centre by 0.1 eV, or by 0.3 for an early metal's d and 0.7 for a metal's p."}, "notes": ["Our DFT code projects the states on free atoms' orbitals, made orthogonal by Löwdin's method, and our own script averages over energy, so counts and shares are approximate.", "A shell's centre is the mean energy of the middle 80% of its filled states, over all its element's atoms, and its marks are the means around their 10% and 90% points. Its count includes its share of the bonds, so a formally empty shell has one too.", "Energies are from the valence-band top, and states are counted down to −17 eV. A shell may have gaps between its marks, so its centre is a mean and needn't be a level. Weight in a distant band can pull a mark far out, and the centre too.", "The shares of the highest filled and the lowest empty state are means over any states that are degenerate with them. Those within 0.3 eV can differ, since a flatter band nearby can outweigh that state.", "The remaining notes are on the crystal's structure and ground state.", "The gap in r²SCAN is typically 20 to 30% too narrow, by our tests."], "caution": "Some of these results are doubtful; see the notes after them.", "structure": {"cell": {"a": 4.381, "c": 33.428}, "sites": [["Na", "3a", 0, 0, 0], ["Mg", "6c", 0, 0, 0.1999], ["Mg", "6c", 0, 0, 0.4052], ["As", "3b", 0, 0, 0.5], ["As", "6c", 0, 0, 0.2764]], "relaxed_in": "r²SCAN", "starting_structure": "a calculated one, made by putting other elements into a structure from the Materials Project or the Crystallography Open Database and relaxing it with the learned potential PET-OMat"}, "values": {"filled_shells": {"As 4s": {"electrons_per_atom": 1.8, "centre_eV": -10.0, "lower_mark_eV": -10.9, "upper_mark_eV": -7.9}, "As 4p": {"electrons_per_atom": 5.0, "centre_eV": -1.83, "lower_mark_eV": -3.8, "upper_mark_eV": -0.5}}, "shares_within_0.3_eV_of_the_valence_band_top_percent": {"As 4p": 95, "the rest": 4}, "shares_within_0.3_eV_of_the_conduction_band_bottom_percent": {"As 4s": 4, "As 4p": 3, "the rest": 93}, "shares_of_the_highest_filled_state_percent": {"As 4p": 97, "the rest": 3}, "shares_of_the_lowest_empty_state_percent": {"As 4s": 33, "As 4p": 6, "the rest": 61}}, "ground_state": {"method": "r²SCAN", "program": "our DFT code", "energy_above_hull_meV_per_atom": 24, "magnetic_order": "none"}, "notes_on_the_results": {"notes": ["The rest of the states lies in shells that aren't named, such as most elements' outer s, or in no orbital, as between the atoms. At the conduction-band bottom it is so large that the named shells are a poor description. Most metals' empty p shells aren't projected on, so their neighbours' counts and shares take in part of that weight."]}, "run_times": {"this_property": ["Our DFT code, r²SCAN single point with density of states (8 atoms, 7×7×7 k-mesh, 15×15×15 k-mesh for the density of states): 20 s on 16 vCPUs (Intel Xeon)."]}}